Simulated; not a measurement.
{"guest": "Br", "face": "Mo(110)", "about": "Br in place of Mo, from the face inwards. That bears on whether it gathers at the face of a growing film of Mo, or is buried in it. The face was cut from the crystal with a = 3.15 Å.", "method": "Plane-wave PAW DFT in VASP 6.6.1, with its usual datasets at 450 eV. rev-vdW-DF2 made the structures, from the proposals of the learned potential PET-MAD. RPBE, BEEF-vdW and r²SCAN+rVV10 are single points on those, with all lengths scaled to each one's own lattice. The face is an ideal one, in a small cell with no other defect, and energies are electronic unless they say otherwise. The slab is Mo48, 11.1 Å thick with its lowest 16 atoms held, in a cell of 0.56 nm² by 24.6 Å. Its k-mesh is 3×3 for structures and 5×5 for energies, which are extrapolated from a Gaussian smearing of 0.2 eV, and have a dipole correction. The slab's runs have no spin, and each state was tested for a magnet from one start in rev-vdW-DF2. Against rev-vdW-DF2's, lengths are +0.9% in RPBE, +0.6% in BEEF-vdW, +0.0% in r²SCAN+rVV10. The guest is counted from HBr less ½ H2, in the gas, and the atom that it replaces from solid Mo.", "search": "One Mo atom was replaced in each of 3 of its planes. At each site, PET-MAD relaxed 32 starts up to 1.5 Å off the site, and DFT the lowest one or two that stayed within 2.4 Å of it and left the other atoms on theirs. Any structure in which whole planes of the film had slid was set aside, even if lower, since these values are for the unfaulted film. The guest may be lower between the atoms, on top of the face, or where a neighbour has filled the site, none of which is sought here, and nor is any barrier.", "known_errors": ["Our check against measurements, mostly quoted ones, had only lone atoms in pure metals, with no halogen and only two on a lattice site. It added the interstitials' zero-point energies. For the deepest H's energy against the enthalpy of solution in the bulk, in 14 cases (H), rev-vdW-DF2 was off by a mean 0.11 eV (24% of their mean size), and by 21% in the changes between them, which met our mark. The first figure is 42% in RPBE, 52% in BEEF-vdW and 23% in r²SCAN+rVV10. For the face's state against the deepest, beside the enthalpy of segregation, in 15 cases (C, S, Si and H), rev-vdW-DF2 was off by a mean 0.29 eV (23% of their mean size), and by 56% in the changes between them, which missed our mark. The first figure is 25% in RPBE, 25% in BEEF-vdW and 30% in r²SCAN+rVV10. Those on a lattice site were off by 0.70 eV (50%) and 0.75 eV (79%), against measurements that we had marked beforehand as weak.", "In random samples, the differences between a case's states and tops moved by a mean 0.01 eV (1% of their mean size) and at most 0.10 eV, in 174 cases, with two more k-points each way in rev-vdW-DF2. Lone atoms' formation energies then moved by a mean 0.01 eV (1% of their mean size) and at most 0.14 eV, in 171 cases. The Bader charges' grid wasn't tested.", "Our DFT code, a second code with its own datasets, differed on the energies between states and tops by a mean 0.02 eV (1% of their mean size) and at most 0.14 eV, in 122 cases, and in r²SCAN+rVV10 by a mean 0.02 eV (1% of their mean size) and at most 0.15 eV, in 122 cases. It didn't repeat the formation energies.", "On lattice sites, a larger slab moved those differences in rev-vdW-DF2 by a mean 0.11 eV (13% of their mean size) and at most 0.53 eV, in 18 cases, and the formation energies by a mean 0.09 eV (5% of their mean size) and at most 0.59 eV, in 20 cases.", "Between the atoms, a larger slab moved those differences in rev-vdW-DF2 by a mean 0.08 eV (4% of their mean size) and at most 0.37 eV, in 9 cases, and the formation energies by a mean 0.05 eV (4% of their mean size) and at most 0.20 eV, in 9 cases.", "With three times the starts, on the same potential, 1 of 119 states and 1 of 15 tops were new or over 0.05 eV lower."], "sites": [{"site_under_the_outermost_atoms_Å": 0.0, "the_guest_lies": "beside or over the vacancy, rather than in it", "formation_energy_eV": {"rev-vdW-DF2": -1.32, "RPBE": -0.83, "BEEF-vdW": -1.16, "r²SCAN+rVV10": -1.37, "range": "0.54 eV, 46% of their mean size", "signs": "agree"}, "energy_over_that_at_4.4_Å_eV": {"rev-vdW-DF2": -4.64, "RPBE": -4.92, "BEEF-vdW": -4.92, "r²SCAN+rVV10": -5.25, "range": "0.61 eV, 12% of their mean size", "signs": "agree"}, "in_rev-vdW-DF2": {"move_off_the_site_Å": 1.99, "height_over_the_clean_face's_outermost_atoms_Å": 1.62, "nearest_neighbours_Å": {"Mo": [2.62, 2.8, 2.8]}, "bader_charge_e": -0.54, "largest_move_of_a_film_atom_Å": 0.11, "it_and_its_neighbours_Å": "Br 0.00 0.00 1.62; Mo -1.68 1.19 0.00; Mo -1.59 -1.63 -0.01; Mo 1.01 2.05 -0.01"}}, {"site_under_the_outermost_atoms_Å": 2.1, "the_guest_lies": "in the site", "formation_energy_eV": {"rev-vdW-DF2": 3.56, "RPBE": 4.33, "BEEF-vdW": 3.99, "r²SCAN+rVV10": 4.11, "range": "0.77 eV, 19% of their mean size", "signs": "agree"}, "energy_over_that_at_4.4_Å_eV": {"rev-vdW-DF2": 0.24, "RPBE": 0.24, "BEEF-vdW": 0.24, "r²SCAN+rVV10": 0.24, "range": "0.00 eV, 0% of their mean size", "signs": "agree"}, "in_rev-vdW-DF2": {"move_off_the_site_Å": 0.14, "height_over_the_clean_face's_outermost_atoms_Å": -1.99, "nearest_neighbours_Å": {"Mo": [2.57, 2.57, 2.74, 2.74, 2.74, 2.74, 2.88, 2.88, 3.09, 3.1]}, "bader_charge_e": -0.61, "largest_move_of_a_film_atom_Å": 0.12, "it_and_its_neighbours_Å": "Br 0.00 0.00 -1.99; Mo -1.35 0.96 -0.02; Mo 1.36 -0.96 -0.03; Mo -2.57 -0.93 -2.12; Mo 0.02 2.74 -2.12; Mo -0.01 -2.74 -2.12; Mo 2.58 0.93 -2.12; Mo -1.30 0.92 -4.39; Mo 1.30 -0.92 -4.39; Mo -1.35 -1.91 0.04; Mo 1.36 1.91 0.04"}}, {"site_under_the_outermost_atoms_Å": 4.4, "the_guest_lies": "in the site", "formation_energy_eV": {"rev-vdW-DF2": 3.32, "RPBE": 4.09, "BEEF-vdW": 3.75, "r²SCAN+rVV10": 3.87, "range": "0.77 eV, 20% of their mean size", "signs": "agree"}, "in_rev-vdW-DF2": {"move_off_the_site_Å": 0.17, "height_over_the_clean_face's_outermost_atoms_Å": -4.54, "nearest_neighbours_Å": {"Mo": [2.61, 2.61, 2.74, 2.74, 2.74, 2.74, 2.92, 2.93, 3.09, 3.09]}, "bader_charge_e": -0.62, "largest_move_of_a_film_atom_Å": 0.08, "it_and_its_neighbours_Å": "Br 0.00 0.00 -4.54; Mo 1.30 -0.92 -6.61; Mo -1.30 0.92 -6.61; Mo 2.57 0.92 -4.35; Mo 0.01 2.73 -4.35; Mo -2.57 -0.92 -4.35; Mo -0.01 -2.73 -4.35; Mo -1.31 0.92 -2.09; Mo 1.31 -0.92 -2.09; Mo 1.32 1.86 -6.62; Mo -1.32 -1.86 -6.62"}}], "run_times": ["rev-vdW-DF2 single points on a crystal at several volumes in VASP (1 atoms): 353 s on 16 vCPUs (AMD EPYC).", "RPBE single points on a crystal at several volumes in VASP (1 atoms): 25 s on 16 vCPUs (AMD EPYC).", "BEEF-vdW single points on a crystal at several volumes in VASP (1 atoms): 420 s on 16 vCPUs (AMD EPYC).", "r²SCAN+rVV10 single points on a crystal at several volumes in VASP (1 atoms): 94 s on 16 vCPUs (AMD EPYC).", "a search with the learned potential PET-MAD, 4 runs (48 atoms): 31 to 51 s each on 16 vCPUs (AMD EPYC, Intel Xeon).", "rev-vdW-DF2 relaxation of a slab in VASP, with the learned potential PET-MAD choosing the steps, 5 runs (48 atoms): 797 to 1,074 s each on 16 vCPUs (AMD EPYC).", "rev-vdW-DF2 single point on a slab in VASP, with Bader's charges by critic2, 4 runs (48 atoms): 805 to 1,116 s each on 16 vCPUs (AMD EPYC).", "RPBE, BEEF-vdW and r²SCAN+rVV10 single points on a slab in VASP, 4 runs (48 atoms): 3,419 to 4,334 s each on 16 vCPUs (AMD EPYC).", "rev-vdW-DF2 test for spin in VASP, 4 runs (48 atoms): 1,487 to 2,637 s each on 16 vCPUs (AMD EPYC, Intel Xeon).", "rev-vdW-DF2 relaxation of a molecule, and its single points in four functionals, in VASP, 2 runs (2 atoms): 132 to 145 s each on 16 vCPUs (AMD EPYC)."]}